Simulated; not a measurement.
{"formula": "Ti5NbZn4", "space_group": "P4/mmm", "property": "relaxed structure and formation energy", "method": {"name": "r²SCAN", "program": "dft", "known_error": "On alloys and other crystals with few anions or none in our tests, it missed measured formation enthalpies by 0.05 eV per atom and volumes by 1.5% on average. Its competing phases and elements may have used any of our builds. Put on one zero, their energies agreed within 0.13 meV per atom in nine of ten, but about one magnetic run in fifty ended in another state."}, "notes": ["A learned potential took the relaxation's first steps, and DFT finished it. No distortion of lower symmetry was looked for, except any that an order of spins or orbitals brings, so the crystal may be unstable against one.", "The hull is built from a list of measured and predicted phases of these elements, in the same method. Most of those were relaxed by a learned potential and then loosely by DFT, which in a few left the potential's cell as it was.", "In our tests the cohesive energies of 22 transition metals missed by 0.4 eV per atom on average, and a compound carries its elements' errors in proportion.", "The states at the Fermi level are averaged over about 0.1 eV.", "A label such as Ti1 counts that element's sites, in the structure's order.", "The formation energy is relative to ω-Ti (lower in r²SCAN than its usual form), bcc Nb and hcp Zn.", "Our list of phases has no other structure of this formula, so none was compared."], "caution": "Some of these results are doubtful; see the notes after them.", "structure": {"cell": {"a": 3.224, "c": 15.302}, "sites": [["Ti", "1a", 0, 0, 0], ["Ti", "2g", 0, 0, 0.1958], ["Ti", "2g", 0, 0, 0.3947], ["Nb", "1d", 0.5, 0.5, 0.5], ["Zn", "2h", 0.5, 0.5, 0.0972], ["Zn", "2h", 0.5, 0.5, 0.2953]], "relaxed_in": "r²SCAN", "before_relaxation": {"source": "a calculated one from the Alexandria database", "space_group": "P4/mmm", "cell": {"a": 3.206, "c": 15.607}, "sites": [["Ti", "1a", 0, 0, 0], ["Ti", "2g", 0, 0, 0.1963], ["Ti", "2g", 0, 0, 0.3967], ["Nb", "1d", 0.5, 0.5, 0.5], ["Zn", "2h", 0.5, 0.5, 0.0978], ["Zn", "2h", 0.5, 0.5, 0.2956]]}}, "values": {"formation_energy_eV_per_atom": -0.174, "energy_above_hull_meV_per_atom": 38, "cohesive_energy_eV_per_atom": 3.75, "band_gap_eV": 0.0, "states_at_fermi_level_per_eV_per_atom": 0.52, "unenhanced_sommerfeld_coefficient_mJ_per_K2_per_mol_of_atoms": 1.23, "density_g_per_cm3": 6.2, "volume_Å3_per_atom": 15.9, "magnetic_order": "antiferromagnetic", "kind_of_order_is_decided_in_this_method": true, "net_moment_μB_per_formula_unit": 0.0, "dimensions_of_bonding": 3, "is_polar": false, "nearest_neighbours_Å": {"Ti–Zn": 2.72, "Ti–Nb": 2.79}, "neighbours": {"Ti1": "8 Zn at 2.72 Å and 6 Ti (2 at 3.00 and 4 at 3.22 Å)", "Ti2": "8 Zn (4 at 2.73 and 4 at 2.74 Å) and 6 Ti (1 at 3.00, 1 at 3.04 and 4 at 3.22 Å)", "Ti3": "4 Zn at 2.74 Å, 4 Nb at 2.79 Å and 6 Ti (1 at 3.04 and 5 at 3.22 Å)", "Nb": "8 Ti at 2.79 Å, 2 Zn at 3.13 Å and 4 Nb at 3.22 Å", "Zn1": "8 Ti (4 at 2.72 and 4 at 2.73 Å) and 2 Zn at 2.98 and 3.03 Å", "Zn2": "8 Ti at 2.74 Å, 5 Zn (1 at 3.03 and 4 at 3.22 Å) and 1 Nb at 3.13 Å"}, "lowest_mixture_of_other_formulas": [{"formula": "TiZn", "space_group": "P4/mmm", "share_of_atoms": 0.6, "formation_energy_eV_per_atom": -0.263, "structure_is_by_analogy": true}, {"formula": "Ti2Zn", "space_group": "I4/mmm", "share_of_atoms": 0.3, "formation_energy_eV_per_atom": -0.18, "structure_is_from": "the Materials Project"}, {"formula": "Nb", "share_of_atoms": 0.1}], "energy_above_that_mixture_meV_per_atom": 38}, "notes_on_the_results": {"notes": ["Only some starts reach its moments, and DFT often gives such a metal moments that the real one lacks, so this one's may not be real."]}, "run_times": {"relaxation_and_ground_state": ["The learned potential PET-MAD, first guess at the structure, which DFT may not use (10 atoms): 10 s on 4 vCPUs (Intel Xeon).", "r²SCAN single point, 13 runs (10 atoms): from 9 s (256 k-points, light settings) to 34 s (256 k-points, spin-polarised, light settings) on 4 vCPUs (AMD EPYC), summing to 5.0 min.", "r²SCAN single point, 14 runs (20 atoms, spin-polarised): from 12 s (128 k-points, light settings) to 29 s (288 k-points) on 16 vCPUs (AMD EPYC), summing to 4.2 min.", "r²SCAN relaxation, 6 runs (spin-polarised): from 20 s (10 atoms, 256 k-points, 5 steps) to 37 s (20 atoms, 128 k-points, 5 steps) on 16 vCPUs (AMD EPYC), summing to 2.6 min.", "r²SCAN single point with band energies (20 atoms, 288 k-points, bands at 91 k-points, spin-polarised): 59 s on 16 vCPUs (AMD EPYC).", "Together these used 2.4 vCPU-hours."]}}